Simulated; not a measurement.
{"formula": "Sr2SnSbAs", "space_group": "P2_1/m", "property": "spin–orbit splittings at the band edges", "method": {"name": "r²SCAN with spin–orbit coupling", "program": "dft", "known_error": "In our tests on 11 semiconductors with no atom heavier than tellurium, r²SCAN's split-off energies were typically 5% under the measured ones (in Carrier and Wei, arXiv:cond-mat/0403409), while its gaps are usually too narrow, and its spin splittings have had only one test against measurement (Sakano et al., arXiv:1205.3005)."}, "notes": ["The bands, and so the gap, were made self-consistent with spin–orbit coupling, with no atom moved.", "The crystal has an inversion, which with time reversal keeps every level twofold, so no band's spins are split.", "Coordinates of k are in the reciprocal axes of the conventional cell.", "The remaining notes are on the crystal's structure and ground state.", "Without spin–orbit coupling, a narrow gap in r²SCAN+rVV10 of a compound of Sb, Te, Hg or Tl can be too wide as well as too narrow."], "values": {"r²SCAN_gap_without_the_coupling_eV": 0.54, "r²SCAN_gap_with_the_coupling_eV": 0.49, "valence_top_at": "Γ", "conduction_bottom_at": "zone-boundary point k = (0.5, 0, 0)", "valence_spin_splitting_meV": 0, "valence_spin_splitting_coefficient_α_eV_Å": 0, "conduction_spin_splitting_meV": 0, "conduction_spin_splitting_coefficient_α_eV_Å": 0}, "structure": {"cell": {"a": 7.05, "b": 4.49, "c": 11.239, "beta": 107.03}, "sites": [["Sr", "2e", 0.1617, 0.25, 0.379], ["Sr", "2e", 0.7778, 0.25, 0.019], ["Sn", "2e", 0.3398, 0.25, 0.7783], ["Sb", "2e", 0.6613, 0.25, 0.3838], ["As", "2e", 0.9781, 0.25, 0.8165]], "relaxed_in": "r²SCAN+rVV10", "starting_structure": "a calculated one from the Alexandria database"}, "ground_state": {"method": "r²SCAN+rVV10", "program": "dft", "energy_above_hull_meV_per_atom": 70, "magnetic_order": "none"}, "notes_on_the_results": {"notes": ["Without the coupling, neither edge is a threefold level that lies clear of the other bands, so no split-off energy is given."]}, "run_times": {"this_property": ["r²SCAN single point, 2 runs (10 atoms): 8 s (36 k-points) and 15 s (120 k-points) on 4 vCPUs (AMD EPYC).", "r²SCAN single point with band energies, 2 runs (10 atoms, 72 k-points): 12 s (bands at 77 k-points) and 18 s (bands at 135 k-points) on 16 vCPUs (AMD EPYC).", "r²SCAN single point with band energies (10 atoms, 72 k-points, bands at 11 k-points): 17 s on 4 vCPUs (AMD EPYC).", "r²SCAN+SOC single point with band energies (10 atoms, 50 k-points, with a search for the band edges over many further k-points): 23 s on 16 vCPUs (AMD EPYC).", "Together these used 17 vCPU-minutes."]}}